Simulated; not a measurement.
{"formula": "GdAu2In", "space_group": "Fm-3m", "property": "Mössbauer parameters", "of": {"nucleus": "197Au"}, "method": {"name": "r²SCAN", "program": "dft", "known_error": "Those of linear gold(I) were 11 to 38% too small, and those of square-planar gold(III) up to 1.9 mm/s off, most of all where the measured one is near zero. These runs use the DFT code's usual PAW data, as the ground state did."}, "notes": ["The hyperfine field rests on the calculated magnetic order, leaves out its orbital and dipolar parts, which can be as large, and isn't given as a value. It has hardly been tested at this nucleus, and may be several times off.", "Spin–orbit coupling is left out, which can move the gradients at and beside Gd, Au and In. In our tests it moved some heavy elements' by next to nothing, and Bi's in Bi₂Se₃ by over half.", "The gradients are those of the magnetic state, whose order, uneven filling of the orbitals or slight distortion can give a site a gradient or an asymmetry that the structure's symmetry forbids.", "The line was fitted to shifts from −1.47 to +2.45 mm/s, so one outside that range may be further off.", "The remaining notes are on the crystal's structure and ground state.", "r²SCAN can choose the wrong magnetic order in a metal."], "caution": "The crystal's structure or ground state is in some doubt; see the notes after the results.", "structure": {"cell": {"a": 6.996}, "sites": [["Gd", "4a", 0, 0, 0], ["Au", "8c", 0.25, 0.25, 0.25], ["In", "4b", 0.5, 0.5, 0.5]], "relaxed_in": "r²SCAN", "starting_structure": "a measured one from the Crystallography Open Database"}, "values": {"sites": {"Au": {"isomer_shift_mm_per_s": null, "quadrupole_splitting_mm_per_s": -0.05, "contact_hyperfine_field_T": null}}}, "ground_state": {"method": "r²SCAN", "program": "dft", "energy_above_hull_meV_per_atom": 0, "magnetic_order": "antiferromagnetic", "kind_of_order_is_decided_in_this_method": false}, "notes_on_the_results": {"notes": ["The parameters are for atoms at rest. Velocities are for the γ ray of 77.3 keV. The splitting has the sign of eQVzz, for the ground level's tabulated quadrupole moment Q of +547 mb (Stone, IAEA, INDC(NDS)-0833, 2021).", "At Au the isomer shift comes out as +4.90 mm/s.", "At Au, a coarser mesh of k-points changes the quadrupole splitting by 0.03 mm/s.", "So its gradient, in 10²¹ V/m², isn't given as a value: Vzz = −0.48 along ⟨111⟩ (along its bonds to Gd and In) and η = 0.", "At Au the calculation gives a contact hyperfine field of size 20.0 T.", "By Löwdin's projections in the DFT code, Au's d orbitals hold 9.63 electrons, and dxy + dx²−y² − (dxz + dyz)/2 − dz² is 0.00, with z along the axis of Vzz. These counts move charge from anions to cations, so they compare only between sites with like neighbours, and to about 0.03 electron. A positive imbalance makes Vzz more positive, but uneven p orbitals, which aren't counted, often outweigh it.", "The isomer shift is against a source in Pt, from the density at the nucleus by a straight line that is fitted to the measured shifts of 12 sites. It misses those by nearly a fifth of their range, so the shift isn't given as a value.", "The structure's symmetry would allow no gradient at Au, but the magnetic order, or a distortion too slight to be shown, breaks that symmetry.", "The remaining notes are on the crystal's structure and ground state.", "The magnetic order is undecided, since the lowest states are too close to rank with confidence."]}, "run_times": {"this_property": ["r²SCAN single point with electric field gradients (8 atoms, 2,704 k-points, spin-polarised): 33 s on 16 vCPUs (Intel Xeon).", "r²SCAN single point with electric field gradients on a coarser k-mesh as a check (8 atoms, 1,323 k-points, spin-polarised): 48 s on 16 vCPUs (Intel Xeon).", "r²SCAN single point (8 atoms, 1,728 k-points, spin-polarised): 44 s on 16 vCPUs (AMD EPYC).", "Together these used 33 vCPU-minutes."]}}